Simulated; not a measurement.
{"formula": "MgCuAs", "space_group": "Pnma", "property": "Bader charges", "method": {"name": "r²SCAN, with Bader's analysis of the density", "program": "our DFT code", "known_error": "In our tests on over 100 crystals, our DFT code's and VASP's mean charges of an element differed by 0.01 e in the median, and by about 0.3 e at most, in perchlorates, where our DFT code's match a calculation with all the electrons."}, "notes": ["A Bader charge is not an oxidation state: in a salt it's usually smaller, and in an alloy it also counts how the atoms share the space.", "Our own script averages the atoms' charges, and gives any maximum of the density on a bond between two like atoms of a non-metal or metalloid to those atoms."], "caution": "The crystal's structure or ground state is in some doubt; see the notes after the results.", "structure": {"cell": {"a": 13.443, "b": 3.956, "c": 7.347}, "sites": [["Mg", "4c", 0.1071, 0.25, 0.0575], ["Mg", "4c", 0.358, 0.25, 0.1725], ["Cu", "4c", 0.0665, 0.25, 0.4298], ["Cu", "4c", 0.3154, 0.25, 0.8012], ["As", "4c", 0.2532, 0.25, 0.4795], ["As", "4c", 0.5004, 0.25, 0.7491]], "relaxed_in": "r²SCAN", "starting_structure": "a measured one from the Crystallography Open Database"}, "values": {"mean_charges_e": {"Mg": 1.65, "Cu": -0.03, "As": -1.62}, "mean_basin_volumes_Å3": {"Mg": 6.1, "Cu": 14.1, "As": 28.7}}, "ground_state": {"method": "r²SCAN", "program": "our DFT code", "energy_above_hull_meV_per_atom": 18, "magnetic_order": "none"}, "notes_on_the_results": {"notes": ["The remaining notes are on the crystal's structure and ground state.", "In r²SCAN, a gap as narrow as this crystal's is often half the real one, or less."]}, "run_times": {"this_property": ["Our DFT code, r²SCAN single point with Bader charges (24 atoms, 112 k-points): 33 s on 16 vCPUs (AMD EPYC)."]}}